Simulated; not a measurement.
{"formula": "Cu6InO8Cl", "space_group": "Fm-3m", "property": "electric field gradients and quadrupole couplings", "method": {"name": "r²SCAN", "program": "dft", "known_error": "In our tests on 74 crystals, none a known magnet or with a U, 83 quadrupole couplings lay typically 10% from the measured ones, but small ones can be far off, and in four salts with nearly degenerate d orbitals Fe's Mössbauer splittings were mostly 1.6 to 3 times too large."}, "notes": ["The gradients are for atoms at rest. Vzz is the tensor's principal value of largest size. A coupling is the size of eQVzz/h, for the isotope's tabulated quadrupole moment Q (Stone, IAEA, INDC(NDS)-0833, 2021).", "Spin–orbit coupling is left out, which can move the gradients at and beside In. In our tests it moved some heavy elements' by next to nothing, and Bi's in Bi₂Se₃ by over half.", "The remaining notes are on the crystal's structure and ground state.", "Without a U, r²SCAN can turn an insulating oxide or halide with moments into a metal.", "r²SCAN can give a metal moments that are too large, or that the real one lacks, and can choose the wrong order."], "caution": "Some of these results are doubtful; see the notes after them.", "values": {"sites": {"Cu": {"Vzz_1e21_V_per_m2": -6.32, "asymmetry": 0.09, "Vzz_axis": "along ⟨110⟩", "isotope": "63Cu", "quadrupole_coupling_size_MHz": 33.6, "highest_NQR_line_MHz": 16.8}, "In": {"Vzz_1e21_V_per_m2": 1.71, "asymmetry": 0.28, "isotope": "115In", "quadrupole_coupling_size_MHz": 31.9, "highest_NQR_line_MHz": 5.29}, "Cl": {"Vzz_1e21_V_per_m2": -0.43, "asymmetry": 0.93, "isotope": "35Cl", "quadrupole_coupling_size_MHz": 0.858, "highest_NQR_line_MHz": 0.487}, "O": {"Vzz_1e21_V_per_m2": -8.72, "asymmetry": 0.06, "isotope": "17O", "quadrupole_coupling_size_MHz": 5.4, "highest_NQR_line_MHz": 1.62}}}, "structure": {"cell": {"a": 9.099}, "sites": [["Cu", "24d", 0, 0.25, 0.25], ["In", "4a", 0, 0, 0], ["Cl", "4b", 0.5, 0.5, 0.5], ["O", "32f", 0.1427, 0.1427, 0.1427]], "relaxed_in": "r²SCAN", "starting_structure": "a calculated one from the Materials Project"}, "ground_state": {"method": "r²SCAN", "program": "dft", "energy_above_hull_meV_per_atom": 0, "magnetic_order": "ferrimagnetic", "kind_of_order_is_decided_in_this_method": false}, "notes_on_the_results": {"notes": ["Among the atoms of Cu, Vzz lies along 6 different directions.", "By Löwdin's projections, Cu's d orbitals hold 9.25 electrons, and dxy + dx²−y² − (dxz + dyz)/2 − dz² is −0.58, with z along the axis of Vzz. These counts move charge from anions to cations, so they compare only between sites with like neighbours, and to about 0.03 electron. A positive imbalance makes Vzz more positive, but uneven p orbitals, which aren't counted, often outweigh it.", "At In, Cl and O, a coarser mesh of k-points may change the gradient by up to a quarter, or by 0.04 × 10²¹ V/m² where it is small.", "The gradients are those of the magnetic state, whose order, uneven filling of the orbitals or slight distortion can give a site a gradient or an asymmetry that the structure's symmetry forbids. Where it makes a site's atoms differ, the largest is given. Vzz runs from −6.32 to −3.18 at Cu and from −8.72 to −8.42 at O. An NQR line leaves out the hyperfine field of that order, which would split it.", "Where the asymmetry is near 1, Vzz's sign and axis say little.", "The remaining notes are on the crystal's structure and ground state.", "The magnetic order is undecided, since the lowest states are too close to rank with confidence.", "In its magnetic order, a distortion strains the crystal by up to 0.5% and shifts atoms by up to 0.03 Å, which is averaged out in the structure that is given."]}, "run_times": {"this_property": ["r²SCAN single point with electric field gradients, 2 runs (16 atoms, spin-polarised): 60 s (8×8×8 k-mesh) and 79 s (10×10×10 k-mesh) on 16 vCPUs (AMD EPYC).", "r²SCAN single point (16 atoms, 8×8×8 k-mesh, spin-polarised): 65 s on 16 vCPUs (AMD EPYC).", "Together these used 54 vCPU-minutes."]}}